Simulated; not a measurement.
{"formula": "BaTiO3", "space_group": "Pm-3m", "property": "the elastic constants, and the bulk, shear and Young's moduli", "method": {"name": "small strains, starting from the crystal as relaxed in vdW-DF2", "program": "VASP 6.6.1", "run_in": "vdW-DF2", "as_run": ["VASP strained the relaxed crystal, in vdW-DF2."], "in_general": "The cell is strained slightly along each independent direction, its atoms are relaxed, and the elastic constants are read from the stresses, in the ground state's own method and magnetic order. The moduli are Hill's means for a dense polycrystal at 0 K. They say how a perfect crystal gives at first, and nothing of when it yields or breaks. Our DFT code, VASP or ABINIT gives the forces and stresses, and our own scripts fit the constants to them. Outside our DFT code they also relax the atoms, and they correct VASP's stress for its cutoff."}, "notes": ["VASP strained the relaxed crystal, in vdW-DF2."], "structure": {"cell": {"a": 4.088}, "sites": [["Ba", "1a", 0, 0, 0], ["Ti", "1b", 0.5, 0.5, 0.5], ["O", "3c", 0, 0.5, 0.5]], "relaxed_in": "vdW-DF2", "starting_structure": "a calculated one from the Materials Project"}, "values": {"bulk_modulus_in_GPa": 151, "shear_modulus_in_GPa": 99, "Young's_modulus_in_GPa": 244}, "notes_on_the_results": {"notes": ["Elastic constants in GPa (atoms relaxed under strains of about 1%): C₁₁ = 256, C₁₂ = 98.3, C₄₄ = 116.", "A polycrystal, by Hill's mean: bulk modulus 151 GPa, shear modulus 99.2 GPa, Young's modulus 244 GPa, Poisson's ratio 0.23."]}, "run_times": {"this_calculation": ["The learned potential PET-OMat, finite-difference Hessian to precondition DFT's relaxation, 2 runs (5 atoms): 1 s each on 4 vCPUs (AMD EPYC).", "VASP, vdW-DF2 relaxation in a fixed cell for the elastic constants, 2 runs (5 atoms, 256 k-points, 1 step): 31 to 33 s each on 16 vCPUs (Intel Xeon).", "Together these used 17 vCPU-minutes."]}}